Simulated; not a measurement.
{"formula": "CoSbS3", "space_group": "Pnma", "property": "point defect", "of": {"defect": "interstitial H"}, "method": {"name": "r²SCAN supercell at one k-point, searched from several starting structures in PBEsol, corrected for its size, and set against HSE06's band edges", "program": "VASP 6.6.1, with our DFT code for the band edges and the permittivity, our DFT code for the search for higher spins, and pydefect 0.10.1 for the correction"}, "notes": ["Charges from +1 to −1 were calculated, in a supercell of 80 atoms whose images lie 11.1 Å apart. There, at one mean-value k-point, away from Γ, VASP relaxed twelve defect structures with PBEsol, and then, with r²SCAN, the best at each charge that the defect held. A relaxation stops, often at its first step in the second functional, once it is predicted to gain under 4 meV more in the first or 8 meV in the second, and that gain is counted. One that runs out of steps may have up to 50 meV left. The size correction (after Kumagai and Oba) uses a static permittivity of 19 to 62 by axis.", "H₂ is taken as no richer than at 1000 K and 1 bar, and all else is at 0 K. Steam and hydrogen's other gaseous compounds are counted only as solids at 0 K, so in a crystal that hydrogen reduces easily the true formation energy is higher.", "Only its likeliest places were calculated, so a lower one may have been missed. Only the nearest neighbours are listed, so longer bonds may be left out. HSE06 may make the gap of a non-magnetic compound of Co far too wide, as it does pyrite's by over 1 eV, so levels may lie nearer one edge or both than is given. The edges' error also passes into the formation energies of charged states, and of those with a shallow or localised carrier."], "caution": "The crystal's structure or ground state is in some doubt; see the notes after the results.", "values": {"host_band_gap_eV": 1.05, "stable_charges": null, "transition_levels": [{"charges": "+1/0", "above_valence_band_eV": 0.93, "below_conduction_band_eV": 0.13}], "formation_energy_with_fermi_level_at_valence_band_top_eV": {"+1": 0.41, "0": 1.33}, "formation_energy_with_fermi_level_in_mid_gap_eV": 0.94, "growth_for_these_energies": {"favours_the_defect": "most", "chemical_potentials_from_elements_at_0_K_eV": {"H": -0.71}, "in_equilibrium_with": ["H₂ gas at 1000 K and 1 bar"]}, "unpaired_electrons": {"+1": 0, "0": 1}}, "structure": {"cell": {"a": 8.502, "b": 3.537, "c": 12.551}, "sites": [["Co", "4c", 0.1565, 0.25, 0.0463], ["Sb", "4c", 0.0191, 0.25, 0.6653], ["S", "4c", 0.1831, 0.25, 0.4925], ["S", "4c", 0.2813, 0.25, 0.2067], ["S", "4c", 0.4991, 0.25, 0.5969]], "relaxed_in": "r²SCAN", "starting_structure": "a calculated one from the Alexandria database"}, "ground_state": {"method": "r²SCAN", "program": "our DFT code", "energy_above_hull_meV_per_atom": 36, "magnetic_order": "none"}, "notes_on_the_results": {"notes": ["Aligned by the mean electrostatic potential, HSE06's valence-band top lies 0.39 eV below r²SCAN's, and its conduction-band bottom 0.20 eV above r²SCAN's, whose gap is 0.46 eV with the supercell's settings. These values leave out spin–orbit coupling, which hardly changes the ground state's gap. Unless it is said below, a deep level stays put while those edges move, so its depth changes by that edge's shift.", "It isn't known whether the defect can turn negative.", "At a charge of +1, it has 1 S at 1.34 Å. At a charge of 0, with one unpaired electron and 73% of the atoms' spin on one Co, it has 1 S at 1.40 Å.", "Where a closed shell's last filled and first empty orbitals lay close in energy and were at least partly localised, our DFT code relaxed it in r²SCAN both without spin and as a triplet. For the charge of −1, where they lay 0.16 eV apart, the triplet was then relaxed in VASP too, and there it puts an electron into the conduction band, and so isn't counted as a state of the defect; its total energy is 0.37 eV lower than the closed shell's. With the true, wider gap the defect might hold such a triplet, so the spin at −1 is unsure in r²SCAN. No state with opposed spins and no net moment was sought.", "For the charge of −1 the higher spin is passed over only for how its spread carriers are counted. With the true, wider gap the defect might hold them otherwise than in r²SCAN, and that spin might then be the lower. So the energy at a charge of −1 turns on that, and isn't settled. That leaves the list of stable charges unsettled.", "These numbers aren't settled, and are only for information. The charges that came out stable are +1 and 0. With the Fermi level at the valence-band top, the formation energy came out at 2.67 eV at a charge of −1.", "The remaining notes are on the crystal's structure and ground state.", "In r²SCAN, a gap as narrow as this crystal's is often half the real one, or less."], "on_the_method": {"known_error": "This sort of defect wasn't checked systematically, but donors' levels deeper than 0.1 eV were 0.4 eV from measured ones on average, and anion vacancies' 0.6 eV; formation energies were 0.5 eV off for Schottky and Frenkel pairs, nearly all in halides, and a like calculation of neutral oxygen vacancies was 0.8 eV off."}}, "run_times": {"this_property": ["Our DFT code, r²SCAN single point (20 atoms, 32 k-points): 16 s on 4 vCPUs (Intel Xeon).", "Our DFT code, r²SCAN single point (20 atoms, 165 k-points): 17 s on 16 vCPUs (Intel Xeon).", "Our DFT code, HSE06 single point with band energies (20 atoms, 48 k-points, bands at 5 k-points): 94 s on 32 vCPUs (AMD EPYC).", "Our DFT code, r²SCAN single point with band energies (20 atoms, 64 k-points, bands at 4 k-points): 33 s on 4 vCPUs (Intel Xeon).", "Our DFT code, r²SCAN DFPT Γ-point phonons, permittivity and Born charges with their ground state (20 atoms, 60 k-points, further k-points of its own for the field's response): 5.7 min on 16 vCPUs (Intel Xeon).", "Our DFT code, r²SCAN DFPT Γ-point phonons with their ground state (20 atoms, 240 k-points): 4.7 min on 16 vCPUs (Intel Xeon).", "pydefect, finite-size charge corrections, 14 runs: 2 to 4 s each on 4 vCPUs, summing to 34 s.", "Our DFT code, r²SCAN relaxation of a supercell's atoms, to compare its spins, 2 runs (81 atoms, 1 k-point): 1.9 min (2 steps) and 14 min (spin-polarised, 6 steps) on 4 vCPUs (Intel Xeon).", "Its runs, timed or not, include those on the perfect crystal, and any on an element, but not those behind its hull of competing phases."]}}